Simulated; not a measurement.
{"formula": "V2O5", "space_group": "C2/c", "property": "band gap under pressure", "method": {"name": "r²SCAN, from cells of slightly less and more volume with the shape and atoms relaxed, at 0 K", "program": "dft", "known_error": "In our tests of r²SCAN on nine mostly stiff crystals without moments, the gap's dE/d ln V was on average 1.0 eV from the measured one and its dE/dP 7 meV per GPa, though a soft crystal's error per GPa can be many times that."}, "notes": ["The remaining notes are on the crystal's structure and ground state.", "A real form can lie above another if it is made at high pressure or temperature. DFT can also misrank two forms, as r²SCAN puts rutile above anatase, and hcp Co above bcc.", "The gap in r²SCAN is typically 20 to 30% too narrow, by our tests."], "caution": "Some of these results are doubtful; see the notes after them.", "values": {"gap_slope_with_pressure_meV_per_GPa": 2.4, "gap_slope_with_log_volume_eV": -0.3, "least_direct_gap_slope_with_log_volume_eV": 0.34, "hydrostatic_bulk_modulus_GPa": 123}, "measured": ["Measured on V2O5 (Pmmn): bulk modulus 50 GPa."], "structure": {"cell": {"a": 11.847, "b": 4.646, "c": 5.343, "beta": 103.85}, "sites": [["V", "8f", 0.1413, 0.2388, 0.24], ["O", "4e", 0, 0.1147, 0.25], ["O", "8f", 0.1094, 0.4375, 0.982], ["O", "8f", 0.2039, 0.0681, 0.6326]], "relaxed_in": "r²SCAN", "starting_structure": "a calculated one from the Materials Project"}, "ground_state": {"method": "r²SCAN", "program": "dft", "energy_above_hull_meV_per_atom": 49, "band_gap_eV": 1.64, "magnetic_order": "none"}, "notes_on_the_results": {"notes": ["With 2% less and more volume (steps of 0.02 in ln V), and the shape and atoms relaxed, the pressure changes by +2.61 and −2.30 GPa, which is a bulk modulus of 123 GPa. Each 1% of volume changes a by 0.13%, b by 0.26% and c by 0.53%, and the angles too.", "The r²SCAN gap changes by +9 meV when squeezed and by −3 meV when stretched, so dE/d ln V is −0.30 eV and dE/dP is 2.4 meV per GPa. The two sides differ, so that slope is rough.", "The least direct gap changes by −7 meV when squeezed and by +6 meV when stretched, so its dE/d ln V is 0.34 eV and its dE/dP is −2.8 meV per GPa.", "A slope of under 1 eV in the volume is within the method's error, so even its sign is unsure.", "The remaining notes are on the crystal's structure and ground state.", "The crystal lies 49 meV per atom above another structure of this formula, one from our own calculations in space group P4/n."]}, "run_times": {"this_property": ["r²SCAN relaxation in a fixed cell, 9 runs (14 atoms, 280 k-points): from 17 s (3 steps) to 39 s (7 steps) on 16 vCPUs (AMD EPYC), summing to 4.1 min.", "r²SCAN single point with band energies, 3 runs (14 atoms): from 10 s (64 k-points, bands at 46 k-points) to 13 s (64 k-points, bands at 62 k-points) on 4 vCPUs (AMD EPYC), summing to 34 s.", "Together these used 68 vCPU-minutes."]}}